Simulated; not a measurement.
{"formula": "Ca3P2", "space_group": "Ia-3", "property": "spin–orbit splittings at the band edges", "method": {"name": "r²SCAN with spin–orbit coupling", "program": "dft", "known_error": "In our tests on 11 semiconductors with no atom heavier than tellurium, r²SCAN's split-off energies were typically 5% under the measured ones (in Carrier and Wei, arXiv:cond-mat/0403409), while its gaps are usually too narrow, and its spin splittings have had only one test against measurement (Sakano et al., arXiv:1205.3005)."}, "notes": ["The bands, and so the gap, were made self-consistent with spin–orbit coupling, with no atom moved.", "The crystal has an inversion, which with time reversal keeps every level twofold, so no band's spins are split.", "The remaining notes are on the crystal's structure and ground state.", "The gap in r²SCAN+rVV10 is typically 20 to 30% too narrow, by our tests."], "caution": "The crystal's structure or ground state is in some doubt; see the notes after the results.", "structure": {"cell": {"a": 13.36}, "sites": [["Ca", "48e", 0.0977, 0.1384, 0.632], ["P", "8a", 0, 0, 0], ["P", "24d", 0.2846, 0, 0.25]], "relaxed_in": "r²SCAN+rVV10", "starting_structure": "a guess, made by putting other elements into another crystal's structure, and relaxing or resizing it with learned potentials"}, "values": {"r²SCAN_gap_without_the_coupling_eV": 2.23, "r²SCAN_gap_with_the_coupling_eV": 2.23, "valence_top_at": "H", "conduction_bottom_at": "Γ", "valence_spin_splitting_meV": 0, "valence_spin_splitting_coefficient_α_eV_Å": 0, "conduction_spin_splitting_meV": 0, "conduction_spin_splitting_coefficient_α_eV_Å": 0}, "ground_state": {"method": "r²SCAN+rVV10", "program": "dft", "energy_above_hull_meV_per_atom": 29, "magnetic_order": "none"}, "notes_on_the_results": {"notes": ["Without the coupling, the valence edge at H is a threefold level. With it, the second pair of levels there lies under 1 meV lower than the first, and the third 12 meV lower. The closest fit to one threefold level has a split-off energy of 12 meV. That doesn't count as a value, since without the coupling another level lies only 50 meV beyond it, and may be among those pairs.", "Without the coupling, the conduction edge isn't a threefold level that lies clear of the other bands, so it gets no split-off energy.", "The remaining notes are on the crystal's structure and ground state.", "The crystal lies 29 meV per atom above another structure of this formula, one from OQMD in space group C2/m."]}, "run_times": {"this_property": ["r²SCAN single point (40 atoms, 2×2×2 k-mesh): 20 s on 4 vCPUs (Intel Xeon).", "r²SCAN single point (40 atoms, 32 k-points): 14 s on 16 vCPUs (AMD EPYC).", "r²SCAN single point with band energies, 2 runs (40 atoms, 2×2×2 k-mesh): 7 s (bands at 4 k-points) and 29 s (bands at 8 k-points) on 16 vCPUs.", "r²SCAN+SOC single point with band energies (40 atoms, 2×2×2 k-mesh, with a search for the band edges over many further k-points): 27 s on 16 vCPUs (AMD EPYC).", "Together these used 22 vCPU-minutes."]}}